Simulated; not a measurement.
{"property": "capture of carriers at a defect's level", "host": "Hf₀.₅Zr₀.₅O₂ in hafnia's polar orthorhombic form, with Hf and Zr in alternate (001) planes", "formula": "HfZrO4", "space_group": "Pc", "defect": "Ta on a site of Hf next to an interstitial O", "symbol": "Ta_Hf–O_i", "level": "(0/-1)", "method": "Every value is calculated by DFT, and not measured, in our plane-wave PAW DFT code. Each is under its method's name: the screened hybrid HSE06; DD-r²SCAN, which is r²SCAN with a share of 1/ε∞ = 0.205 of unscreened exact exchange; the middle-range hybrid HISS; or plain r²SCAN, whose gap is too narrow. The cell has 144 sites, on r²SCAN's lattice, with one mean-value k-point and smooth cutoffs centred on 510 eV (HSE06 and HISS) and 540 eV (DD-r²SCAN and r²SCAN). Each charge's start came from a search of many sites, shapes and spins in r²SCAN and HSE06, on an earlier build. HSE06 relaxed those starts. To find two states that a downhill path joins, one charge's structure is then given the other charge and relaxed. Each method relaxed both states at those spins, and followed each along the line through the minima, with closed shells kept unpolarised. Lower electronic states were searched for at both minima's structures, and not at the other points. The points take a looser SCF tolerance than the default, which moved a test's energy by under 0.2 meV. Where the carrier leaves its orbital on the defect, the difference of the two curves is extended as a straight line. Levels have Kumagai and Oba's correction (Phys. Rev. B 89, 195205), and count from that method's own band edges. The ions beyond the cell are added, as a second vibration that a point charge displaces, to the relaxation energies, Huang–Rhys factors, light, barriers and cross-sections. Cross-sections follow Alkauskas, Yan and Van de Walle (Phys. Rev. B 90, 075202), on each method's anharmonic curves. All take HSE06's electron–phonon coupling with the bands within 26 meV of the edge, uncorrected for the cell's charge, and a point charge's Sommerfeld factor at HSE06's harmonic mean mass. That analysis is by our own code. There is no spin–orbit coupling, dispersion term, vibrational entropy or narrowing of the gap by vibrations.", "lab_check": {"result": "This kind missed most of the marks that were set before it was compared with measurements. Only its levels passed. The figures are HSE06's, mostly for Si, Ge and GaN, and no gate oxide or silicon nitride was checked.", "levels": "Passed in HSE06 and DD-r²SCAN, and missed in the other two. 55 of 57 were found, and missed by 0.13 eV on average (10% of the gap), and by up to 0.67. DD-r²SCAN's missed by 0.13, HISS's by 0.18 and r²SCAN's by 0.28. Differences within a host missed by 0.14 eV, which is 90% of their mean size, though those over 0.2 eV had the right sign in 93% of pairs. The only three in oxides (Ga₂O₃ and ZnO) were all about 0.4 eV too shallow (34 to 71% of their depth). HSE06's gaps of GaN and AlN are 8% too narrow, and the other hybrids' 5 to 16% too wide. Oxides' gaps may be further off.", "relaxation_energies": "Missed. 20 were too large by 0.17 eV on average (53% of the measured mean), as an offset and not a factor, and the other hybrids' were larger still. In GaN about 0.07 eV of that comes from how the measured ones are defined. Changes within a host were good to 28%, and those over 0.1 eV had the right sign in 96% of pairs. Ten phonon energies were 37% too low, largely as they leave out the ions beyond the cell.", "light": "Missed. All 16 energies were too low, by 0.45 eV on average (17%; DD-r²SCAN's missed by 12% and HISS's by 11%) and by up to 1.3 in ZnO, though changes over 0.2 eV within a host all had the right sign. Ten widths in GaN were within 11% on average, but their order was unreliable.", "cross_sections": "Missed badly. 30 of 44 got a value. The 16 that release under three times their relaxation energy were off by a median factor of 10, and by up to 10⁵. The other 14 were off by a median factor of about 6,000, and by up to 10¹⁰ or more, nearly all too low, as were all 7 at attractive centres.", "barriers": "Missed. The cross-sections' own had a value for only 11, which missed by 0.02 eV on average, or as much as their size. Of the 16 classical barriers on the curves, 8 were under 0.1 eV, and the rest were 0.12 to 2.3 eV. So a high barrier or a small cross-section here doesn't show that the real capture is slow."}, "known_error": "A random sample, of 69 levels of 25 defects, was repeated in HSE06 in a cell about twice as large, at one k-point. In gaps over 2 eV the levels moved by 0.3% of the gap on average, the relaxation energies by 1.5% of their mean and the barriers by 5% of theirs. In narrower gaps those were 1.3%, 7% and 27%, the last mostly in a few cases. Cross-sections typically moved under twofold, but at worst by over 10⁵ (in Ge). By the later, fuller set of those repeats, about one in nine distances between the minima, and one in seven Huang–Rhys factors, moved by 10% or more. Searching 26 crossings in all coordinates changed their barriers by about 20% of their mean, and lowered 5 by over 0.1 eV. In a small cell, VASP's HSE06 repeated 172 sums of the two relaxation energies to 0.3% of their mean in the wider gaps, and to 0.5% in the narrower. In one more it ended in another electronic state, and was 55% higher. A barrier that rests on an extended curve is rough. Searching 61 defects again, with three times the random moves, found a lower state at 7 of their 183 stable charges (4%).", "definitions": "Q is the mass-weighted distance along the straight line from the higher charge's minimum (x = 0) to the lower's (x = 1). A charge's relaxation energy is its energy at the other's structure above its own minimum. Its phonon energy is from the cell's curvature along Q about that minimum, and its Huang–Rhys factor counts the phonons in its relaxation. A barrier on the curves is the least classical energy at which the two states meet, with the carrier at its band's edge. Tunnelling or a crossing off the line can make a real activation energy far lower, and a repulsive centre's field adds to it. Marcus's is (released − λ)²/4λ, for the mean relaxation energy λ, where the two are within twofold. A capture is inverted if it releases more than the final charge's relaxation energy. Light's energies are vertical ones, between the level and that band's edge. They're given where they lie in the gap and both charges keep the carrier on the defect, and don't show that it glows. A width is at half height, for a Gaussian. It takes one vibration along the line for all those in the cell, and so is narrower than they would give wherever soft and stiff ones both take part. A cross-section is for direct capture by many phonons alone, into one final structure, and is the coefficient over √(3kT/m), with the density-of-states mass. It leaves out capture through excited or hydrogen-like states, other vibrations, Auger capture and light, so a real one can be far larger. The carrier is taken to be in its band, though many oxides trap holes by themselves. A host's atom between the sites, with an empty site beside it, has sometimes just swung aside by about 1 Å, with its bonds whole. A small v is a vacancy.", "notes_with_values_in_HSE06_unless_they_name_another_method": ["In this host HSE06 traps a hole with no defect, about 0.35 eV from its band's edge. So a defect binds one only by as much as its level is deeper than that.", "Some of these results are doubtful; see the notes after them."], "band_gap_eV": {"HSE06": 5.62, "DD-r²SCAN": 6.33, "HISS": 6.49, "r²SCAN": 4.47}, "level_above_valence_band_eV": {"HSE06": 1.41, "DD-r²SCAN": 1.77, "HISS": 1.88, "r²SCAN": 0.75}, "distance_between_the_minima_u½Å": {"HSE06": 3.26, "DD-r²SCAN": 3.33, "HISS": 3.49, "r²SCAN": 3.1}, "longest_move_of_an_atom_Å": {"HSE06": 0.28, "DD-r²SCAN": 0.26, "HISS": 0.25, "r²SCAN": 0.26}, "part_of_each_relaxation_energy_from_ions_beyond_the_cell_eV": 0.29, "states": [{"charge": 0, "net_spin_μB": 1, "structure_in_HSE06": "One Ta lies on a 7-fold site of Hf, with 8 O at 1.93 to 2.26 Å. One O lies between the sites, with 4 O at 2.00 to 2.47 Å, 2 Zr at 2.08 to 2.09 Å and 1 Ta at 2.26 Å. Those two atoms are 2.26 Å apart. Of the host's other atoms, these have drawn together: Hf–O from 3.28 to 2.47 Å. Of the host's other atoms, these have drawn apart: Zr–O from 2.16 to 2.82 Å.", "relaxation_is_a_rough_one_from_an_extended_curve_in": "r²SCAN", "relaxation_energy_eV": {"HSE06": 1.37, "DD-r²SCAN": 1.45, "HISS": 1.63, "r²SCAN": 1.06}, "phonon_energy_meV": {"HSE06": 31, "DD-r²SCAN": 31, "HISS": 31, "r²SCAN": 28}, "Huang_Rhys_factor": {"HSE06": 39.0, "DD-r²SCAN": 41.0, "HISS": 47.0, "r²SCAN": 31.0}}, {"charge": -1, "net_spin_μB": 0, "structure_in_HSE06": "One Ta lies on a 7-fold site of Hf, with 8 O at 1.95 to 2.30 Å. One O lies between the sites, with 1 Ta at 2.03 Å, 2 Zr at 2.08 to 2.11 Å and 5 O at 2.29 to 2.54 Å. Those two atoms are 2.03 Å apart. Of the host's other atoms, these have drawn together: Hf–O from 3.28 to 2.21 Å.", "relaxation_energy_eV": {"HSE06": 1.79, "DD-r²SCAN": 1.81, "HISS": 1.92, "r²SCAN": 1.54}, "phonon_energy_meV": {"HSE06": 37, "DD-r²SCAN": 36, "HISS": 36, "r²SCAN": 35}, "Huang_Rhys_factor": {"HSE06": 45.0, "DD-r²SCAN": 46.0, "HISS": 49.0, "r²SCAN": 39.0}}], "electron_capture": {"reaction": "Ta_Hf–O_i(0) + e⁻ → Ta_Hf–O_i(-1)", "centre": "neutral", "energy_released_eV": {"HSE06": 4.21, "DD-r²SCAN": 4.56, "HISS": 4.62, "r²SCAN": 3.72}, "Marcus's_barrier_eV": {"HSE06": 1.09, "DD-r²SCAN": 1.31, "HISS": 1.14, "r²SCAN": 1.13}, "emitted_light_eV": {"HSE06": 2.42, "DD-r²SCAN": 2.75, "HISS": 2.7, "r²SCAN": 2.18}, "its_width_at_0_K_eV": {"HSE06": 0.65, "DD-r²SCAN": 0.64, "HISS": 0.65, "r²SCAN": 0.61}, "absorbed_light_that_frees_the_carrier_eV": {"HSE06": 5.59, "DD-r²SCAN": 6.01, "HISS": 6.25}, "doubts_on_the_cross_section": "With the coupling at Ta_Hf–O_i(0) instead, HSE06 gives under 1e-24 cm².", "direct_multiphonon_cross_section_at_300_K_cm²": {"HSE06": 1.6e-23, "DD-r²SCAN": "under 1e-24", "HISS": "under 1e-24", "r²SCAN": 1.2e-22}, "in_HSE06": {"coupling_eV_per_u½Å": 0.019, "coupling_taken_at": "Ta_Hf–O_i(-1)", "Sommerfeld_factor_at_300_K": 1.0, "coefficient_at_300_K_cm³_per_s": 1.4e-16, "cross_section_cm²": {"150 K": "under 1e-24", "450 K": 7.8e-22}, "its_activation_energy_near_300_K_eV": 0.23}}, "hole_capture": {"reaction": "Ta_Hf–O_i(-1) + h⁺ → Ta_Hf–O_i(0)", "centre": "attractive", "energy_released_eV": {"HSE06": 1.41, "DD-r²SCAN": 1.77, "HISS": 1.88, "r²SCAN": 0.75}, "barrier_rests_on_an_extended_curve_in": "DD-r²SCAN, HISS and r²SCAN", "barrier_on_the_curves_eV": {"HSE06": 0.0, "DD-r²SCAN": 0.03, "HISS": 0.01, "r²SCAN": 0.03}, "Marcus's_barrier_eV": {"HSE06": 0.0, "DD-r²SCAN": 0.0, "HISS": 0.0, "r²SCAN": 0.06}, "emitted_light_eV": {"DD-r²SCAN": 0.32, "HISS": 0.25}, "absorbed_light_that_frees_the_carrier_eV": {"HSE06": 3.2, "DD-r²SCAN": 3.58, "HISS": 3.8, "r²SCAN": 2.29}, "doubts_on_the_cross_section": "A value over 1.7e-14 cm² passes what s-wave scattering allows at 300 K, so it only shows that the capture is very fast.", "direct_multiphonon_cross_section_at_300_K_cm²": {"HSE06": 3e-14, "DD-r²SCAN": 1.5e-14, "HISS": 2.2e-14, "r²SCAN": 9.5e-15}, "its_range_among_the_hybrids_in_decades": 0.3, "in_HSE06": {"coupling_eV_per_u½Å": 0.0095, "coupling_taken_at": "Ta_Hf–O_i(0)", "Sommerfeld_factor_at_300_K": 9.0, "coefficient_at_300_K_cm³_per_s": 2.2e-07, "cross_section_cm²": {"150 K": 6.6e-14, "450 K": 1.8e-14}, "its_activation_energy_near_300_K_eV": -0.03}}, "agreement_between_methods": {"the_level_lies": {"in the gap's lower half": "HSE06, DD-r²SCAN, HISS and r²SCAN"}, "the_lower_barrier_on_the_curves_is": {"the hole's": "HSE06, DD-r²SCAN, HISS and r²SCAN"}, "the_electron's_capture_is": {"inverted": "HSE06, DD-r²SCAN, HISS and r²SCAN"}, "the_hole's_capture_is": {"inverted": "HSE06, DD-r²SCAN and HISS", "not inverted": "r²SCAN"}, "range_of_λ_among_the_hybrids_as_percent_of_its_mean": 12}, "atoms_in_HSE06": {"orbital_that_takes_the_carrier": "By Löwdin's projections at x = 0.5 and one k-point, which can make like atoms differ, it has 47% on O4 (mostly p) and 23% on O1 (mostly p), and 2% on the half of the atoms that is furthest from the defect.", "bonds_and_near_distances_that_change_most_Å_from_0_to_-1": ["O1–O4 2.00 → 2.29", "Hf1–O4 2.472 → 2.214", "Ta1–O1 2.259 → 2.029", "Zr2–O4 2.820 → 2.624", "Zr3–O1 3.150 → 2.977", "Zr2–O13 2.305 → 2.419", "Zr1–O11 2.208 → 2.308"], "columns": "atom | place at x = 0, in Å from the defect's middle | move to x = 1, in Å | moments at x = 0 and 1, in μB | Bader charges likewise", "nearest_atoms": ["O1 | 0.16 0.34 -1.06 | -0.14 -0.16 0.18 | 0.29 0.00 | -1.11 -1.27", "Ta1 | -0.16 -0.34 1.06 | 0.00 0.00 0.00 | 0.04 0.00 | 3.10 3.09", "O2 | -1.10 1.31 0.70 | 0.00 0.03 0.07 | 0.01 0.00 | -1.30 -1.31", "O3 | 1.64 0.47 0.79 | 0.03 0.00 0.01 | 0.02 0.00 | -1.32 -1.34", "O4 | 0.33 1.16 -2.89 | 0.21 0.01 0.00 | 0.54 0.00 | -0.97 -1.34", "Zr1 | -0.53 2.28 -1.34 | 0.06 -0.12 -0.04 | 0.00 0.00 | 2.74 2.73", "O5 | -1.53 -1.31 2.31 | -0.01 0.00 0.00 | 0.00 0.00 | -1.36 -1.37", "Zr2 | 2.10 -0.40 -1.33 | -0.11 0.04 0.01 | 0.00 0.00 | 2.72 2.71", "O6 | 0.23 0.57 2.92 | 0.01 0.01 0.02 | 0.00 0.00 | -1.33 -1.34", "O7 | 0.83 -1.82 -0.07 | 0.01 -0.07 0.02 | 0.01 0.00 | -1.35 -1.36", "O8 | 1.00 -1.73 2.37 | 0.00 0.01 0.00 | 0.00 0.00 | -1.36 -1.36", "O9 | -1.77 -1.33 -0.14 | -0.06 -0.06 0.01 | 0.00 0.00 | -1.37 -1.36", "O10 | 1.03 -1.62 -2.70 | -0.01 -0.01 0.01 | 0.00 0.00 | -1.40 -1.40", "Zr3 | -0.56 -2.70 -1.43 | -0.01 0.01 0.01 | 0.00 0.00 | 2.75 2.74", "O11 | -1.81 3.62 -0.14 | 0.01 -0.01 -0.02 | 0.00 0.00 | -1.39 -1.40", "Hf1 | 2.30 2.26 -3.90 | -0.06 -0.05 0.05 | 0.01 0.00 | 2.80 2.79", "O12 | -1.22 1.22 -4.85 | 0.00 0.01 -0.01 | 0.03 0.00 | -1.36 -1.37", "O13 | 3.67 -1.38 -2.70 | 0.00 0.00 -0.03 | 0.00 0.00 | -1.39 -1.39"]}, "curves_in_HSE06": {"columns": "x | Q in u½Å | the cell's energy in eV above its own minimum, of Ta_Hf–O_i(0) | of Ta_Hf–O_i(-1). Brackets mark a point that the curve leaves out, as one charge's electrons are changing their state there or before it, and a dash one that wasn't obtained.", "points": ["-1.49 | -4.87 | 2.576 | (7.181)", "-0.71 | -2.31 | 0.598 | 4.011", "-0.34 | -1.12 | 0.142 | 2.614", "0.00 | 0.00 | 0.000 | 1.506", "0.25 | 0.81 | 0.074 | 0.872", "0.50 | 1.63 | 0.293 | 0.399", "0.75 | 2.44 | 0.643 | 0.103", "1.00 | 3.26 | 1.087 | 0.000", "1.29 | 4.22 | (1.494) | 0.152", "1.58 | 5.15 | – | 0.615", "1.86 | 6.07 | – | 1.418", "2.15 | 7.00 | – | 2.621"]}, "host_crystal": {"primitive_cell_Å": ["0.0000 5.0511 0.0000", "-0.0077 0.0000 5.0781", "5.2654 0.0000 -0.0080"], "supercell_matrix": [[-2, 1, -1], [1, -2, -1], [-1, -2, 1]], "nearest_image_Å": 12.5, "means_over_directions_in_r²SCAN": {"optical_permittivity": 4.88, "static_permittivity": 23.6, "mean_longitudinal_optical_phonon_meV": 83}, "masses_of_one_band_and_valley_in_HSE06": {"electron": {"density_of_states": 1.8, "harmonic_mean": 1.8}, "hole": {"density_of_states": 2.5, "harmonic_mean": 1.7}}}, "notes_on_the_results": {"notes_with_values_in_HSE06_unless_they_name_another_method": ["This Ta_Hf–O_i(0) lies 0.15 eV above the lowest that was found at that charge, and so is metastable. The level between the two charges' lowest states is at 1.56 eV from the valence band's edge.", "Ta_Hf–O_i(0) is never the lowest charge (a negative U), by at least 0.59 eV: +1 and -1 are equal at 2.15 eV from the valence band's edge."]}, "run_times": ["HSE06 relaxation and search for lower electronic states in our DFT code, 4 runs (145 atoms): 29 to 36 s each on one H100.", "HSE06 in our DFT code: both charges' relaxations, the points of both curves, and the searches for lower electronic states (145 atoms): 206 s on one H100.", "HSE06 relaxation of the perfect supercell, and band edges in the primitive cell, in our DFT code (144 atoms): 24 s on one H200.", "HSE06 electron–phonon couplings with the band edges in our DFT code (145 atoms): 144 s on one H100.", "DD-r²SCAN in our DFT code: both charges' relaxations, the points of both curves, and the searches for lower electronic states (145 atoms): 314 s on one H100.", "DD-r²SCAN relaxation of the perfect supercell, and band edges in the primitive cell, in our DFT code (144 atoms): 24 s on one H200.", "HISS in our DFT code: both charges' relaxations, the points of both curves, and the searches for lower electronic states (145 atoms): 273 s on one H100.", "HISS relaxation of the perfect supercell, and band edges in the primitive cell, in our DFT code (144 atoms): 34 s on one H200.", "r²SCAN in our DFT code: both charges' relaxations, the points of both curves, and the searches for lower electronic states (145 atoms): 769 s on 32 vCPUs (Intel Xeon 6975P-C).", "r²SCAN relaxation of the perfect supercell, and band edges in the primitive cell, in our DFT code (144 atoms): 17 s on 32 vCPUs (AMD EPYC)."]}